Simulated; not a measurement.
{"formula": "SiC", "space_group": "P6_3mc", "property": "surface energy and band edges", "of": {"face": "(1 0 -1 0)", "termination": "half a plane of SiC, with SiC at 0.89 Å beneath it as cut"}, "method": {"name": "r²SCAN on a slab, with HSE06 for the band edges that are marked so", "program": "dft", "known_error": "In our tests on ten faces, ionisation energies were on average 0.4 eV off in HSE06 and 0.8 in r²SCAN, and up to 1.1 and 1.7 too low (MgO), and seven faces' affinities 0.3 and 0.4 eV off on average, and up to 0.9 and 1.2; the surface energy is untested."}, "notes": ["The band edges given are the crystal's own.", "Broken Si–C bonds may be left dangling, and a face that rebonds can have a far lower energy and other band edges.", "The surface stress is rough: in our test on one face of a metal, it went from 0.8 to 1.9 N/m with the mesh and the thickness.", "The cut leaves half of one plane on each side, and a face that ends in a whole plane can have very different values.", "The cut breaks 12.9 Si–C (1.88 to 1.89 Å) bonds per nm², for the two new faces together.", "The slab is bare and stoichiometric. A learned potential (PET-OMat) chose its cut and starting positions, from which r²SCAN relaxed it, with its middle held. A reconstruction may have been missed.", "The remaining notes are on the crystal's structure and ground state.", "The gap in r²SCAN is typically 20 to 30% too narrow, by our tests."], "caution": "Some of these results are doubtful; see the notes after them.", "values": {"surface_energy_J_per_m2": 3.64, "ionisation_energy_eV": 5.85, "electron_affinity_eV": 3.47, "ionisation_energy_hse06_eV": 6.16, "electron_affinity_hse06_eV": 3.25, "work_function_eV": 4.7, "gap_at_face_eV": 0.0, "tensile_surface_stress_averaged_over_directions_N_per_m": -0.6, "outer_atoms_move_out_from_slab_middle_A": {"Si": -0.19, "C": -0.16}}, "measured": ["Measured on SiC (6H, P63mc): electron affinity 3.8 eV.", "Measured on SiC (6H, P63mc): electron affinity 3.3 eV.", "Measured on SiC (phase not stated): ionisation energy 6.46 eV (p-type; sum of electron affinity and band gap).", "Measured on SiC (cubic, F-43m): ionisation energy 7 eV (photoemission threshold).", "Measured on SiC (hexagonal, P63mc): mean surface energy 3 J/m².", "Measured on SiC (6H, P63mc): work function 4.8 eV."], "structure": {"cell": {"a": 3.079, "c": 15.106}, "sites": [["Si", "2a", 0, 0, 0], ["Si", "2b", "1/3", "2/3", 0.1668], ["Si", "2b", "1/3", "2/3", 0.8333], ["C", "2a", 0, 0, 0.3746], ["C", "2b", "1/3", "2/3", 0.0418], ["C", "2b", "1/3", "2/3", 0.7083]], "relaxed_in": "r²SCAN", "starting_structure": "a measured one from the Crystallography Open Database", "slab": {"atoms": 72, "thickness_A": 16.0, "surface_cell": {"a": 3.08, "b": 15.11, "gamma": 90.0}}}, "ground_state": {"method": "r²SCAN", "program": "dft", "energy_above_hull_meV_per_atom": 0, "magnetic_order": "none"}, "notes_on_the_results": {"notes": ["The face has states of its own at the Fermi level. Moments or a larger reconstruction could open a gap and lower the energy.", "HSE06 was run on a mesh that is coarse for a slab with no gap, so its band edges are less sure.", "The surface stress isn't converged with thickness: a thinner slab gives 0.0 N/m.", "Another cut of this face gives 3.34 J/m².", "The remaining notes are on the crystal's structure and ground state.", "One structure of this formula that might lie lower, SiC (a second form in space group R3m, with 98 atoms in its primitive cell), went uncalculated, so the energy above the hull may be too low."]}, "run_times": {"this_property": ["The learned potential PET-OMat, screening and relaxations of candidate slabs, 5 runs: from 42 s (at most 128 atoms, 1 face) to 7.5 min (at most 128 atoms, 12 faces) on 16 vCPUs, summing to 14 min.", "r²SCAN relaxation in a fixed cell, 8 runs (cell with vacuum): from 1.7 min (84 atoms, 8 k-points, 4 steps) to 12 min (144 atoms, 18 k-points, 4 steps) on 16 vCPUs, summing to 44 min.", "r²SCAN single point, 16 runs: from 12 s (24 atoms, 324 k-points, cell with vacuum) to 23 min (144 atoms, 36 k-points, cell with vacuum) on 16 vCPUs, summing to 54 min.", "r²SCAN single point, 7 runs: from 3 s (12 atoms, 98 k-points) to 36 s (24 atoms, 80 k-points) on 4 vCPUs (AMD EPYC), summing to 2.3 min.", "r²SCAN single point with band energies, 2 runs (cell with vacuum): 5.0 min (132 atoms, 12 k-points, bands at 18 k-points) and 12 min (144 atoms, 36 k-points, bands at 14 k-points) on 16 vCPUs (AMD EPYC).", "r²SCAN single point with band energies, 2 runs (12 atoms, bands at 1 k-point): 4 s (128 k-points) and 4 s (98 k-points) on 4 vCPUs (AMD EPYC).", "HSE06 single point, 3 runs: from 20 s (12 atoms, 128 k-points) to 31 min (84 atoms, 8 k-points, cell with vacuum) on 16 vCPUs, summing to 38 min.", "HSE06 single point, unfinished (96 atoms, 8 k-points, cell with vacuum): 5.0 h on 16 vCPUs (AMD EPYC).", "Together these used 125 vCPU-hours.", "These runs were for 6 cuts of its faces together."]}}